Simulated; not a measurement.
{"formula": "InSiSe3", "space_group": "P-31m", "property": "a calculation that gave no result", "of": {"calculation": "a search for hops corrected by DFT", "settings": {"ion": "Se", "by": "vacancy", "directions": 3}}, "method": {"name": "a search for hops corrected by DFT, for the crystal as relaxed in r²SCAN+rVV10", "program": "UPET 0.3.1, and the DFT code"}, "notes": ["The remaining notes are on the crystal's structure and ground state.", "The gap in r²SCAN+rVV10 is typically 20 to 30% too narrow, by our tests."], "structure": {"cell": {"a": 6.519, "c": 6.788}, "sites": [["In", "2c", "1/3", "2/3", 0], ["Si", "2e", 0, 0, 0.1677], ["Se", "6k", 0.3362, 0, 0.2608]], "relaxed_in": "r²SCAN+rVV10", "starting_structure": "a calculated one, made by putting other elements into a structure from the Materials Project or the Crystallography Open Database and relaxing it with the learned potential PET-OMat"}, "ground_state": {"method": "r²SCAN+rVV10", "program": "dft", "energy_above_hull_meV_per_atom": 0, "magnetic_order": "none"}, "notes_on_the_results": {"notes": ["No barrier is given for Se by vacancies in all three directions, since one candidate hop's saddle wasn't reached or wasn't sought, and the learned potential's rough energy halfway along it, 1.82 eV in this supercell, leaves open that this hop gives a lower path, once 0.46 eV is allowed for that energy's error. The search ran in the learned potential PET-MAD, in a supercell of 60 atoms that repeats every 11.3 Å, with the crystal's lattice held. The vacancy is made by removing Se²⁻, against a uniform background charge. Se has covalent bonds here, so a real vacancy may take a lower charge. Energies are counted from the vacancy's lowest form, and the potential's values, in the same supercell, are in brackets. Those values and all of the potential's other figures below come from structures that the potential relaxed and DFT didn't. The hops calculated in r²SCAN+rVV10 are one of 3.92 Å, with its saddle at 0.45 eV (0.91); one of 4.16 Å, at 1.53 eV (2.34); one of 3.75 Å along ⟨1 −1 0⟩, at 1.66 eV (1.59); one of 4.13 Å in the ac plane, at 2.14 eV (2.51). The potential's own energies, on structures that it relaxed and DFT didn't, give 2.34 eV in this supercell. Taken as they stand, DFT's give a path in all three directions at 1.66 eV. That figure is at best an upper limit, and doesn't count as a value. Within one search, any second potential only recalculates the energies, with no atom moved, and its figures aren't given here."]}, "run_times": {"this_calculation": ["The learned potential PET-MAD, relaxations and nudged elastic bands for a vacancy's hops, then single points of the smaller cell in PET-OMat (59 atoms, at least 7 paths, minima and saddles relaxed again with 179 atoms): 66 min on 16 vCPUs (AMD EPYC).", "The learned potential PET-MAD, finite-difference Hessian to precondition DFT's steps, 5 runs (59 atoms): 47 to 54 s each on 4 vCPUs (AMD EPYC), summing to 4.2 min.", "r²SCAN+rVV10 single point, 24 runs (59 atoms, 1 k-point, charged cell): 23 to 40 s each on 4 vCPUs (AMD EPYC), summing to 13 min.", "Together these used 19 vCPU-hours."]}}